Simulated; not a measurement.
{"formula": "AuCl3", "space_group": "P2_1/c", "property": "relaxed structure and ground state", "method": {"name": "r²SCAN", "program": "dft", "spin_orbit_shift_from": {"band gap": "r²SCAN+SOC", "formation energy": "r²SCAN+SOC"}, "in_general": "The crystal is relaxed with density functional theory in a plane-wave PAW code, using r²SCAN, a meta-GGA functional, with spin. DFT starts from a learned potential's guess (PET-MAD or PET-OMat) where that lies near the starting structure, and from the starting structure too where the guess goes far. A few collinear magnetic orders are tried wherever a moment survives, and the relaxation keeps the starting symmetry unless such an order lowers it. All this is at 0 K, for perfectly ordered crystals, without zero-point energy, spin–orbit coupling, a Hubbard U or long-range dispersion forces."}, "structure": {"cell": {"a": 6.687, "b": 11.167, "c": 6.555, "beta": 113.77}, "sites": [["Au", "4e", 0.0417, 0.0865, 0.2332], ["Cl", "4e", 0.1814, 0.6591, 0.1115], ["Cl", "4e", 0.2561, 0.0046, 0.0579], ["Cl", "4e", 0.3364, 0.1686, 0.5077]], "relaxed_in": "r²SCAN", "starting_structure": "a measured one from the Crystallography Open Database", "before_relaxation": {"space_group": "P2_1/c", "cell": {"a": 6.57, "b": 11.04, "c": 6.44, "beta": 113.3}, "sites": [["Au", "4e", 0.0415, 0.0868, 0.2337], ["Cl", "4e", 0.18, 0.662, 0.105], ["Cl", "4e", 0.258, 0.003, 0.059], ["Cl", "4e", 0.335, 0.169, 0.509]]}}, "values": {"volume_Å3_per_atom": 28.0, "density_g_per_cm3": 4.5, "formation_energy_eV_per_atom": -0.417, "cohesive_energy_eV_per_atom": 2.25, "band_gap_eV": 1.48, "least_direct_gap_eV": 1.57, "formation_energy_with_spin_orbit_eV_per_atom": -0.432, "band_gap_with_spin_orbit_eV": 1.46, "magnetic_order": "none"}, "measured": ["Measured at an unlisted temperature: a = 6.570 Å, b = 11.040 Å, c = 6.440 Å and β = 113.30° (Clark et al., Acta Crystallographica, 1958; COD 2310075). The relaxed volume is 4.4% larger. In the measured cell, the relaxed fractional coordinates put every atom within 0.06 Å of its measured place."], "notes_on_the_results": {"notes": ["Relaxed AuCl₃: space group P2_1/c, 16 atoms in the primitive cell, 28.00 Å³ per atom, 4.50 g/cm³", "Neighbours: Au has 4 Cl at 2.26 to 2.36 Å [AuCl₄ square, angles 85 to 92°]. Cl1 has 1 Au at 2.27 Å. Cl2 has 2 Au at 2.35 and 2.36 Å (95° apart). Cl3 has 1 Au at 2.26 Å. The shortest Au–Au distance is 3.47 Å.", "The strongest bonds, judged by their lengths, form separate Au₂Cl₆ groups, and the shortest contact between those is Au–Cl at 3.56 Å.", "DFT ends in this structure both from the starting structure and from a learned potential's guess.", "Formation energy: −0.417 eV per atom, from fcc Au (space group Fm-3m) and Cl₂ molecules.", "Magnetism: no moments survive from a start with parallel spins.", "Band gap (r²SCAN): 1.48 eV, indirect, from the zone-boundary point k = (0.5, 0, 0) to a point near k = (0.58, 0, −0.42). The least direct gap is 1.57 eV, at a point near k = (0.58, 0, −0.25). Here k is in the reciprocal axes of the conventional cell.", "Band gap in r²SCAN, with spin–orbit coupling: 1.46 eV, against 1.48 eV without it. With it the least direct gap is 1.55 eV.", "In r²SCAN the coupling lowers the formation energy by 0.015 eV per atom, to −0.432."]}, "run_times": {"this_calculation": ["r²SCAN single point, 3 runs (16 atoms): from 6 s (20 k-points) to 17 s (24 k-points, spin-polarised) on 4 vCPUs (AMD EPYC), summing to 39 s.", "r²SCAN relaxation, 4 runs (16 atoms): from 5 s (18 k-points, 4 steps) to 41 s (90 k-points, 2 steps) on 16 vCPUs, summing to 67 s.", "r²SCAN single point with band energies, 2 runs (16 atoms, 20 k-points): 10 s (bands at 83 k-points) and 11 s (bands at 26 k-points) on 16 vCPUs.", "r²SCAN single point with band energies (16 atoms, 20 k-points, bands at 10 k-points): 11 s on 4 vCPUs (AMD EPYC).", "r²SCAN+SOC single point with band energies (16 atoms, 20 k-points, bands at 14 k-points): 12 s on 16 vCPUs (AMD EPYC).", "Together these used 30 vCPU-minutes."]}}